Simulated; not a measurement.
{"formula": "Cu7Ag2Au2", "space_group": "P-1", "property": "Mössbauer parameters", "of": {"nucleus": "197Au"}, "method": {"name": "r²SCAN", "program": "dft", "known_error": "Those of linear gold(I) were 11 to 38% too small, and those of square-planar gold(III) up to 1.9 mm/s off, most of all where the measured one is near zero."}, "notes": ["Spin–orbit coupling is left out, which can move the gradients at and beside Au. In our tests it moved some heavy elements' by next to nothing, and Bi's in Bi₂Se₃ by over half.", "The line was fitted to shifts from −1.47 to +2.45 mm/s, so one outside that range may be further off."], "values": {"sites": {"Au": {"isomer_shift_mm_per_s": null, "quadrupole_splitting_mm_per_s": -1.27, "Vzz_1e21_V_per_m2": -11.1, "asymmetry": 0.67, "Vzz_axis": "towards a neighbouring Cu"}}}, "structure": {"cell": {"a": 4.5, "b": 4.547, "c": 7.792, "alpha": 90.45, "beta": 94.51, "gamma": 102.98}, "sites": [["Cu", "1a", 0, 0, 0], ["Cu", "2i", 0.1172, 0.7761, 0.5207], ["Cu", "2i", 0.4172, 0.3064, 0.6099], ["Cu", "2i", 0.478, 0.7441, 0.0592], ["Ag", "2i", 0.0443, 0.4818, 0.8126], ["Au", "2i", 0.3606, 0.1441, 0.2748]], "relaxed_in": "r²SCAN", "starting_structure": "a calculated one from the Alexandria database"}, "ground_state": {"method": "r²SCAN", "program": "dft", "energy_above_hull_meV_per_atom": 116, "magnetic_order": "none"}, "notes_on_the_results": {"notes": ["The parameters are for atoms at rest. Velocities are for the γ ray of 77.3 keV. The splitting has the sign of eQVzz, for the ground level's tabulated quadrupole moment Q of +547 mb (Stone, IAEA, INDC(NDS)-0833, 2021).", "At Au the isomer shift comes out as +2.47 mm/s.", "By Löwdin's projections in the DFT code, Au's d orbitals hold 9.76 electrons, and dxy + dx²−y² − (dxz + dyz)/2 − dz² is +0.02, with z along the axis of Vzz. These counts move charge from anions to cations, so they compare only between sites with like neighbours, and to about 0.03 electron. A positive imbalance makes Vzz more positive, but uneven p orbitals, which aren't counted, often outweigh it.", "The isomer shift is against a source in Pt, from the density at the nucleus by a straight line that is fitted to the measured shifts of 12 sites. It misses those by nearly a fifth of their range, so the shift isn't given as a value."]}, "run_times": {"this_property": ["r²SCAN single point with electric field gradients (11 atoms, 1,200 k-points): 32 s on 16 vCPUs (AMD EPYC).", "r²SCAN single point with electric field gradients on a coarser k-mesh as a check (11 atoms, 616 k-points): 20 s on 16 vCPUs (Intel Xeon).", "r²SCAN single point (11 atoms, 616 k-points): 61 s on 16 vCPUs (Intel Xeon).", "Together these used 30 vCPU-minutes."]}}